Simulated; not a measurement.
{"property": "binding of a point defect to a dislocation", "host": "SiC", "host_structure": "4H", "dislocation": "basal 30° Shockley partial", "burgers_vector": "1/3⟨1-100⟩, 1.78 Å long", "line": "⟨11-20⟩", "glide_plane": "(0001)", "core": "C core", "form": "glide set, with its core atoms paired along the line", "defect": "Fe in place of Si", "series": ["Substitutes for Si, and its vacancy, at the basal 30° Shockley partial (C core) in 4H-SiC, by defect", "Fe in place of Si at the dislocations of 4H-SiC, by dislocation"], "definition": "The defect's energy in the perfect crystal less that at its best place found at the core, each over the same cell without it, so that a positive value means attraction. The defect is defined by the atoms added and removed, and may take any shape. The main value has the Fermi level at the middle of each method's own gap, and on each side the charge that HSE06 makes stable there, among those found. The cores' own bands keep their filling.", "cell": "A periodic cell of 896 atoms, 12.3 Å long along the line, has two straight dislocations of opposite sign, joined by a ribbon of single Shockley stacking fault. Each lies 17 Å from the nearest other, and the cell was strained to cancel its mean stress, except along the line. The two cores are chemically unlike. One dislocation takes the defect.", "method": "Plane-wave PAW DFT in our DFT code, at 0 K, with no vibrations or spin–orbit coupling. Every run has a cutoff of 330 eV (the middle of its fade, and below the program's default for many elements) and Gaussian smearing of 0.01 eV. r²SCAN relaxed the structures, at its own lattice. The values in HSE06 and a dielectric-dependent r²SCAN hybrid (15.1% exact exchange, which is 1/ε∞ in r²SCAN) are single points on those. Each supercell's energy follows our DFT code's search for lower electronic states, magnetic ones included. The reference is a perfect supercell of 896 atoms with the same length along the line. Forces are under 0.02 eV/Å, at the k-point (¼, ¼, ¼). Charged cells have Kumagai and Oba's correction, with r²SCAN's static permittivity (a mean of 10.0), and the two cells are aligned by the potential at the atoms farthest from the cores. A charge counts only where our own test finds its carriers bound to the defect, and not spread through the cell or along a core. A carrier that only a hybrid's own relaxation would trap is missed.", "search": "At the core the learned potential PET-OMat made 68 relaxations, from unlike sites and from random leaps. At each charge of the main search another learned potential relaxed 48 starts. DFT relaxed 16 structures: the lowest of those and some sites picked for their strain or bonding, and at other charges its own lowest and some with a bond opened. The perfect crystal was searched likewise, with 10 in DFT. At the charge +1 in the perfect crystal, HSE06 was also run on a structure of higher spin (4 C at 1.93 Å), which in r²SCAN has 3 μB and lies 0.10 eV above the best. Each hybrid that ran at that charge takes the lower of the two, which in HSE06 is that structure.", "known_errors": "This kind of calculation missed its small check against measurements. In Si, r²SCAN binds neutral O 44% and neutral B 90% more strongly than measured, and neutral Au 53% more weakly, though measurements average over sites. A weaker check of sites, mostly against images of nitride alloys, passed with 9 of 10: in eight cases in GaN, AlN and diamond (four from one experiment) r²SCAN puts the solute on the observed side of the core, as its size alone would, and in GaN it picks the dislocation that gathers more Al, but not the one that gathers more Mg. Binding energies in other hosts, and the charge levels, are unchecked. In 15 repeats, a cell with 1.8 times the atoms changed r²SCAN's binding by 0.025 eV (3%) on average, and by up to 0.08 eV (20%) for a charged dopant in GaAs. In 5, a longer line changed it by 0.016 eV (1%) on average. In 29 random cases, two searches from different seeds, one twice as wide and neither with exchanges of atoms, gave main values within 0.05 eV in 25. For a vacancy and an interstitial in SiC they differed by 0.6 and 0.7 eV (19 and 66%). In 6 cases the energy at some charge differed by over 0.1 eV, so the other charges and the levels are less sure. On 67 bindings in 14 semiconductors, r²SCAN in VASP differed by 0.024 eV (2%) on average, and at most by 0.18 eV (43%), for Cu in InP. That leaves out five in which VASP ended in another spin state, and those in which it gave no value. In 58 tests of r²SCAN, PBEsol and RPBE on small cells, these settings gave forces within 0.5% of those at 600 eV with the default cores.", "doubts": ["Some of these results are doubtful; see the notes after them."], "charge": {"at_the_core": -1, "in_the_perfect_crystal": -1}, "binding_energy_eV": {"r²SCAN": 0.93, "HSE06": 0.81, "dielectric-dependent r²SCAN hybrid": 0.74}, "by_charge": {"+2": {"r²SCAN at the core": "changes the other dislocation's bonds, probably by passing carriers to it", "r²SCAN in the perfect crystal": "4 C at 1.88–1.89 Å, 2.0 μB, and metastable, as freeing carriers to a band gains 0.06 eV"}, "+1": {"r²SCAN at the core": "leaves holes in a band", "r²SCAN in the perfect crystal": "4 C at 1.88–1.89 Å, 1.0 μB"}, "0": {"r²SCAN at the core": "4 C at 1.98–2.02 Å, 4.0 μB", "binding_eV": {"r²SCAN": 1.28, "HSE06": 1.37}}, "−1": {"r²SCAN at the core": "4 C at 2.01–2.03 Å, 3.0 μB", "r²SCAN in the perfect crystal": "4 C at 2.00 Å, 5.0 μB", "binding_eV": {"r²SCAN": 0.93, "HSE06": 0.81}}, "−2": {"r²SCAN at the core": "4 C at 2.06–2.08 Å, 4.0 μB, but not stable while the clean core is neutral, so the core itself may hold these carriers", "r²SCAN in the perfect crystal": "4 C at 2.02–2.03 Å, 4.0 μB"}}, "charge_levels": {"about": "Transitions between the charges that count, in eV above the perfect crystal's valence edge, so with no shallow, hydrogen-like ones. HSE06 has only the charges that r²SCAN makes stable, or nearly so, in or near its gap, at the core or in the crystal. The core's are given only within the window in which the clean core stays neutral, as judged by the clean array's bands and by opening a bond to trap two carriers. Here it's narrowed by a deeper trap, which separate runs found by relaxing a guest's charged form without the guest.", "r²SCAN": {"crystal's_gap": 2.61, "in_the_perfect_crystal": {"+1/0": 0.52, "0/−1": 0.84}, "window": [0.44, 1.7], "at_the_core": {"0/−1": 1.2}, "binding_eV_with_the_Fermi_level_at_the_window's_ends": [1.21, 0.93]}, "HSE06": {"crystal's_gap": 3.14, "in_the_perfect_crystal": {"+2/+1": 0.03, "+1/0": 0.46, "0/−1": 0.88, "−1/−2": 2.86}, "window": [0.46, 2.39], "at_the_core": {"0/−1": 1.44}, "binding_eV_with_the_Fermi_level_at_the_window's_ends": [1.37, 0.81]}}, "by_place": {"about": "r²SCAN's binding at each unlike place that it relaxed, with the charge 0 there and in the perfect crystal. The crystal has hexagonal and cubic sites, and the reference is the lower, so a place of the other sort includes their difference.", "columns": ["x from the core's middle (Å)", "y", "the clean site's volume (% over the crystal's)", "nearest atoms", "binding (eV)"], "rows": [[1.5, 0.2, 11.6, "4 C at 1.98–2.02 Å", 1.28], [-1.6, 0.2, 9.1, "4 C at 1.97–2.02 Å", 1.14], [1.6, 0.3, 1.2, "4 C at 1.90–2.00 Å"], [-4.4, 0.4, -3.1, "4 C at 1.88–1.97 Å"], [-8.5, 7.9, -0.7, "4 C at 1.97–1.98 Å", 0.0, "between the dislocations"]]}, "structures_in_r²SCAN": {"about": "Of the main states. Atoms are given in Å from the guest, with z along the line, and at the core y normal to (0001). The crystal's nearest neighbours are 1.89 Å apart. A Löwdin charge depends on its basis, and suits only a comparison of the two places.", "clean_core": {"period_ang": 6.16, "in_6.16_ang_of_line": {"rings_of_3_4_5_or_7_atoms": {"5": 3}, "atoms_without_their_four_usual_neighbours": {"C bonded to 1 C and 3 Si": 2}}, "shortest_and_longest_bonds_ang": {"Si–C": [1.81, 1.98], "C–C": [1.74, 1.74]}, "least_and_greatest_bond_angle_deg": [89, 128]}, "at_the_core": {"ang_from_the_core's_middle": 1.5, "side": "level with its middle", "clean_site's_Voronoi_volume_percent_over_the_crystal's": 11.6, "clean_site's_neighbours": {"C": 4}, "electron's_potential_energy_at_the_clean_site_over_the_far_atoms'_eV": -0.25, "nearest_atoms": "4 C at 2.01–2.03 Å", "ang_off_its_site": 0.05, "host_atoms_that_moved_over_0.3_bonds": 0, "Lowdin_charge_e": 1.1, "moment_added_to_the_cell_muB": 3.0, "guest's_Hirshfeld_moment_muB": 2.71, "charge_correction_eV": 0.07, "atoms": ["Fe 0.00 0.00 0.00", "C 1.09 -0.73 1.52", "C 1.01 -0.58 -1.65", "C -0.20 1.96 -0.47", "C -1.55 -0.75 1.08", "Si 0.75 2.48 1.09", "Si 0.11 -0.03 2.92", "Si -1.49 -2.52 0.38", "Si 1.10 -2.44 -1.45", "Si 2.74 0.01 1.36", "Si -3.13 0.03 0.61", "Si 2.73 0.05 -1.70", "Si 0.15 0.02 -3.22", "C -1.54 -0.79 2.73", "Si 1.14 -2.56 1.64", "C -0.12 1.87 2.65", "Si -1.98 2.49 -0.68", "Si 0.76 2.55 -1.95", "C -0.66 -3.06 -1.29"]}, "in_the_perfect_crystal": {"nearest_atoms": "4 C at 2.00 Å", "ang_off_its_site": 0.0, "host_atoms_that_moved_over_0.3_bonds": 0, "Lowdin_charge_e": 1.37, "moment_added_to_the_cell_muB": 5.0, "guest's_Hirshfeld_moment_muB": 3.66, "charge_correction_eV": 0.07, "atoms": ["Fe 0.00 0.00 0.00", "C -0.95 -0.67 1.63", "C -0.94 -0.67 -1.63", "C 1.89 -0.67 0.00", "C 0.00 2.00 0.00", "Si -0.01 -0.01 3.07", "Si -0.01 -0.01 -3.08", "Si 2.67 -0.01 1.53", "Si 2.67 -0.01 -1.53", "Si -2.66 -0.01 -1.55", "Si -2.66 -0.01 1.55", "Si 1.78 -2.51 0.00", "Si 1.77 2.52 0.00", "Si -0.89 -2.51 -1.55", "Si -0.89 -2.51 1.55", "Si -0.89 2.52 1.53", "Si -0.89 2.52 -1.53"]}}, "notes_on_the_results": {"doubts": ["Our DFT code warned of changed_orbitals in r²SCAN."]}, "run_times": ["r²SCAN relaxation of the host alone in the dipole's cell, with a search for lower electronic states, in our DFT code (896 atoms): 552 s on 32 vCPUs (AMD EPYC).", "a search of a defect's sites and shapes, with the learned potential PET-OMat, 2 runs (896 atoms): 188 to 282 s each on 16 vCPUs (AMD EPYC, Intel Xeon).", "r²SCAN relaxation of the defect in the dipole's cell, with a search for lower electronic states, in our DFT code, 16 runs (896 atoms): 60 to 212 s each on one H100.", "relaxations with a learned potential, and not DFT, 10 runs (896 atoms): 7 to 17 s each on one shared H100.", "HSE06 single point of the defect in the dipole's cell, with a search for lower electronic states, in our DFT code, 3 runs (896 atoms): 158 to 252 s each on one H100.", "HSE06 single point of the host alone in the dipole's cell, with a search for lower electronic states, in our DFT code (896 atoms): 57 s on one H200.", "r²SCAN relaxation of carriers that the clean core traps, in the dipole's cell, with a search for lower electronic states, in our DFT code, 2 runs (896 atoms): 652 to 792 s each on 32 vCPUs (AMD EPYC).", "HSE06 single point of carriers that the clean core traps, in the dipole's cell, with a search for lower electronic states, in our DFT code (896 atoms): 57 s on one H200.", "dielectric-dependent r²SCAN hybrid single point of the defect in the dipole's cell, with a search for lower electronic states, in our DFT code (896 atoms): 316 s on one H100.", "dielectric-dependent r²SCAN hybrid single point of the host alone in the dipole's cell, with a search for lower electronic states, in our DFT code (896 atoms): 78 s on one H200.", "r²SCAN relaxation of the host alone in the perfect supercell, with a search for lower electronic states, in our DFT code (896 atoms): 455 s on 32 vCPUs (AMD EPYC).", "r²SCAN relaxation of the defect in the perfect supercell, with a search for lower electronic states, in our DFT code, 10 runs (896 atoms): 64 to 241 s each on one H100.", "HSE06 single point of the defect in the perfect supercell, with a search for lower electronic states, in our DFT code, 6 runs (896 atoms): 127 to 585 s each on one H100.", "HSE06 single point of the host alone in the perfect supercell, with a search for lower electronic states, in our DFT code (896 atoms): 61 s on one H200.", "dielectric-dependent r²SCAN hybrid single point of the defect in the perfect supercell, with a search for lower electronic states, in our DFT code (896 atoms): 204 s on one H100.", "dielectric-dependent r²SCAN hybrid single point of the host alone in the perfect supercell, with a search for lower electronic states, in our DFT code (896 atoms): 88 s on one H100."]}